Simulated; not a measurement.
{"formula": "Cu2MgMn4(PO4)6", "space_group": "P1", "property": "effective masses", "method": {"name": "r²SCAN+U without spin–orbit coupling or phonons, as the bare bands' conductivity masses, averaged over each edge's carriers at 300 K", "program": "The DFT code and BoltzTraP2 26.3.1"}, "notes": ["A carrier's mass is the harmonic mean over directions.", "The distance to the next band is the least at one k-point, among the states within 0.1 eV of the edge.", "A density-of-states mass is that of one band with both spins which would hold as many carriers.", "The moments are held in their order, which a real crystal may have lost at 300 K. Another order, even of nearly the same energy, can halve or double a heavy mass.", "These masses can depend strongly on the U, and with the same U two codes differed by a quarter in one of our tests. Real carriers in such a crystal may hop as small polarons, which are left out.", "Coordinates of k are in the reciprocal axes of the conventional cell.", "The remaining notes are on the crystal's structure and ground state.", "r²SCAN binds monovalent Cu in oxides too weakly against divalent Cu and the metal, by about 0.1 eV for each Cu atom in our test against measurement. So it makes Cu₂O unstable against CuO and Cu, though the real one is stable.", "r²SCAN+U can choose the wrong magnetic order, or give one to a crystal that really has none."], "caution": "Some of these results are doubtful; see the notes after them.", "values": {"electron_mass_mₑ": 3.1, "electron_masses_by_direction_mₑ": {"at 9° from [110]": 1.8, "at 10° from [1−10]": 2.6, "at 4° from the normal to the ab plane": 34}, "electron_density_of_states_mass_mₑ": 2.6, "effective_density_of_conduction_states_at_300_K_per_cm3": 1.1e+20, "conduction_bottom_at": "zone-boundary point k = (0.5, −0.5, 0.5)", "distance_to_the_next_conduction_band_of_its_spin_eV": 0.13, "distance_to_the_conduction_bottom_of_the_other_spin_eV": 2.48, "hole_mass_mₑ": 7.4, "hole_masses_by_direction_mₑ": {"at 16° from [011]": 3.4, "at 21° from [01−1]": 14, "at 17° from the normal to the bc plane": 26}, "hole_density_of_states_mass_mₑ": 4.4, "effective_density_of_valence_states_at_300_K_per_cm3": 2.3e+20, "valence_top_at": "zone-boundary point k = (0.5, 0, 0)", "distance_to_the_next_valence_band_of_its_spin_eV": 0.04, "distance_to_the_valence_top_of_the_other_spin_eV": 0.35}, "structure": {"cell": {"a": 8.131, "b": 8.13, "c": 8.66, "alpha": 112.26, "beta": 97.91, "gamma": 116.61}, "sites": [["Cu", "1a", 0.0017, -0.0049, 0.0039], ["Cu", "1a", 0.4923, 0.9973, 0.5113], ["Mg", "1a", 0.605, 0.8876, 0.1121], ["Mn", "1a", 0.1063, 0.6637, 0.8303], ["Mn", "1a", 0.3566, 0.2887, 0.6784], ["Mn", "1a", 0.6302, 0.694, 0.344], ["Mn", "1a", 0.8847, 0.3354, 0.1976], ["P", "1a", 0.0695, 0.787, 0.5405], ["P", "1a", 0.2213, 0.4399, 0.0264], ["P", "1a", 0.453, 0.1967, 0.2525], ["P", "1a", 0.53, 0.7657, 0.7527], ["P", "1a", 0.7565, 0.5493, 0.9849], ["P", "1a", 0.9214, 0.2021, 0.4798], ["O", "1a", 0.0746, 0.8156, 0.7275], ["O", "1a", 0.0805, 0.2958, 0.089], ["O", "1a", 0.0771, 0.5986, 0.4252], ["O", "1a", 0.0961, 0.2022, 0.5617], ["O", "1a", 0.1062, 0.5046, -0.0639], ["O", "1a", 0.2503, 0.0313, 0.1006], ["O", "1a", 0.2642, 0.9855, 0.5725], ["O", "1a", 0.2932, 0.3216, 0.9082], ["O", "1a", 0.3836, 0.7666, 0.8521], ["O", "1a", 0.3962, 0.6553, 0.196], ["O", "1a", 0.4614, 0.1674, 0.4177], ["O", "1a", 0.4927, 0.5446, 0.6686], ["O", "1a", 0.5031, 0.4192, 0.3026], ["O", "1a", 0.5261, 0.8304, 0.6092], ["O", "1a", 0.5961, 0.3434, 0.8106], ["O", "1a", 0.6054, 0.159, 0.179], ["O", "1a", 0.6856, 0.6822, 0.0952], ["O", "1a", 0.7302, 0.9284, 0.9188], ["O", "1a", 0.7144, 0.9928, 0.425], ["O", "1a", 0.8481, 0.4882, 0.1002], ["O", "1a", 0.8894, 0.7824, 0.4567], ["O", "1a", 0.9094, 0.6943, 0.9309], ["O", "1a", 0.9147, 0.1676, 0.2872], ["O", "1a", 0.9092, 0.3848, 0.5927]], "relaxed_in": "r²SCAN+U (U = 1.7 eV on Mn)", "starting_structure": "a calculated one from the Materials Project"}, "ground_state": {"method": "r²SCAN+U", "program": "dft", "energy_above_hull_meV_per_atom": 61, "magnetic_order": "ferrimagnetic"}, "notes_on_the_results": {"notes": ["The gap of these bands, 1.12 eV, is well under HSE06's, 2.89, but HSE06 can overstate the gaps of such compounds, so either may be the nearer.", "The remaining notes are on the crystal's structure and ground state.", "The crystal's relaxation moved far from the starting structure.", "The crystal has moments on Cu, which has no U, and in our tests on such compounds the gap in r²SCAN+U was typically a third of HSE06's."], "on_the_method": {"known_error": "We have no test on magnets or on bands as narrow as its electrons' and holes', whose masses depend strongly on the functional and the U, and whose real carriers often hop as small polarons."}}, "run_times": {"this_property": ["r²SCAN+U single point with band energies, 7 runs (37 atoms, 144 k-points, spin-polarised): from 3.0 min (bands at 63 k-points) to 5.1 min (bands at 160 k-points) on 16 vCPUs (AMD EPYC), summing to 29 min.", "BoltzTraP2, band interpolation and Boltzmann transport (37 atoms, 10 bands, 317 irreducible k-points): 4 s on 4 vCPUs (AMD EPYC).", "Together these used 7.6 vCPU-hours."]}}